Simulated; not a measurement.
{"formula": "CdZn4Te4Se", "space_group": "Imm2", "property": "point defect", "of": {"defect": "F on Te's site", "site": ["Te", "4d", 0, 0.3027, 0.2844]}, "method": {"name": "HSE06 supercell at one k-point, with the atoms held where r²SCAN+rVV10 left them after a search in PBEsol, and corrected for its size", "program": "VASP 6.6.1, with our DFT code for the band gap and the permittivities, and pydefect 0.10.1 for the correction"}, "notes": ["Only the nearest neighbours are listed, so longer bonds may be left out.", "The remaining notes are on the crystal's structure and ground state.", "The gap in r²SCAN+rVV10 is typically 20 to 30% too narrow, by our tests.", "With spin–orbit coupling a gap in r²SCAN+rVV10 is usually too narrow, so it needn't be nearer the real one than the gap without."], "caution": "Some of these results are doubtful; see the notes after them.", "structure": {"cell": {"a": 4.304, "b": 21.417, "c": 6.097}, "sites": [["Cd", "2a", 0, 0, 0], ["Zn", "4d", 0, 0.2029, 0.0334], ["Zn", "4d", 0, 0.4032, 0.0313], ["Te", "4d", 0, 0.1029, 0.2845], ["Te", "4d", 0, 0.3027, 0.2844], ["Se", "2b", 0, 0.5, 0.2459]], "relaxed_in": "r²SCAN+rVV10", "starting_structure": "a calculated one, made by putting other elements into a structure from the Materials Project or the Crystallography Open Database and relaxing it with the learned potential PET-OMat"}, "values": {"host_band_gap_eV": 2.03, "stable_charges": [1, -1], "transition_levels": [{"charges": "+1/-1", "above_valence_band_eV": 1.5, "below_conduction_band_eV": 0.53}]}, "ground_state": {"method": "r²SCAN+rVV10", "program": "our DFT code", "energy_above_hull_meV_per_atom": 13, "magnetic_order": "none"}, "notes_on_the_results": {"notes": ["Charges from +1 to −1 were calculated, in a supercell of 50 atoms whose images lie 10.5 Å apart. There, at one mean-value k-point, away from Γ, VASP relaxed twelve defect structures with PBEsol, and then, with r²SCAN+rVV10, the best at each charge that the defect held. A relaxation stops, often at its first step in the second functional, once it is predicted to gain under 4 meV more in the first or 8 meV in the second, and that gain is counted. One that runs out of steps may have up to 50 meV left. The size correction (after Kumagai and Oba) uses a static permittivity of 10.3. Of two sites it is on the one that is lowest at a charge of +1, by 0.19 eV in PBEsol. Its other charges were started only there, and on another site its levels may differ.", "VASP then ran HSE06 on three of the defect's structures and on the perfect cell, with the atoms held. Those are the states that were stable in r²SCAN or might become so, and the hybrid hasn't tested any other charge. The valence-band top is the perfect cell's highest level, moved by r²SCAN's step from its k-point to the true top, and the gap of 2.0 eV is HSE06's by our DFT code. These values leave out spin–orbit coupling, which narrows the ground state's gap by 0.23 eV.", "As the Fermi level rises through the gap, the defect's charge goes from +1 to −1. (+1/−1) lies 1.50 eV above the valence-band top and 0.53 eV below the conduction-band bottom. It takes more than one electron at once (negative U), and there the charge 0 lies 0.52 eV higher by a hydrogen-like estimate.", "Counting from the valence-band top, the study from r²SCAN+rVV10's energies, in the same gap, has (+1/−1) at 1.32 eV.", "At a charge of +1, it has 2 Zn at 2.00 Å, where Te had 4 Zn at 2.64 Å (of which 2 Zn are now 3.77 to 3.88 Å away), and lies 0.9 Å off the site. At a charge of −1, it has 2 Zn at 2.01 Å, where Te had 4 Zn at 2.64 Å (of which 2 Zn are now 3.02 to 3.11 Å away), and lies 1.2 Å off the site, and 2 Zn atoms have moved 0.8 to 0.9 Å towards the defect's site."], "on_the_method": {"known_error": "Twenty donors' levels were 0.13 eV from measured ones on average, but the eight deeper than 0.1 eV were 0.3 off and the worst 1.2."}}, "run_times": {"this_property": ["Our DFT code, r²SCAN single point, 2 runs (10 atoms): 8 s (36 k-points) and 19 s (200 k-points) on 4 vCPUs (AMD EPYC 9R45).", "Our DFT code, r²SCAN single point with band energies, 2 runs (10 atoms, 36 k-points): 14 s (bands at 4 k-points) and 42 s (bands at 60 k-points) on 4 vCPUs (Intel Xeon).", "Our DFT code, HSE06 single point (10 atoms, 48 k-points): 87 s on 16 vCPUs (AMD EPYC).", "Our DFT code, r²SCAN single point with band energies (10 atoms, 100 k-points, bands at 4 k-points): 13 s on 4 vCPUs (AMD EPYC).", "Our DFT code, r²SCAN DFPT Γ-point phonons, permittivity and Born charges with their ground state (10 atoms, 64 k-points, 432-point k-mesh for the density and further k-points of its own for the field's response): 2.0 min on 16 vCPUs (AMD EPYC).", "pydefect, finite-size charge corrections, 13 runs: 2 to 3 s each on 4 vCPUs, summing to 30 s.", "Its runs, timed or not, include those on the perfect crystal, and the semilocal search for the defect's structures."]}}